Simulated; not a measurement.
{"formula": "Nb10Si6C", "space_group": "P-31m", "property": "surface energy and work function", "of": {"face": "(1 0 -1 0)", "termination": "2 Si, with 2 Nb at 0.44 Å beneath it as cut"}, "method": {"name": "r²SCAN on a slab", "program": "dft", "known_error": "In our r²SCAN tests, work functions were 0.2 eV too low on average and up to 0.7 (37 faces of 16 crystals), and five elements' mean surface energies within 21% of measurement; compounds' are untested."}, "notes": ["The surface stress is rough: in our test on one face of a metal, it went from 0.8 to 1.9 N/m with the mesh and the thickness.", "The cut breaks 30.2 Nb–Si (2.64 to 2.72 Å) and 20.1 Nb–Nb (3.20 to 3.22 Å) bonds per nm², for the two new faces together.", "The slab is bare and stoichiometric. A learned potential (PET-OMat) chose its cut and starting positions, from which r²SCAN relaxed it. A reconstruction may have been missed, and no other thickness was tried."], "values": {"surface_energy_J_per_m2": 2.34, "work_function_eV": 4.66, "tensile_surface_stress_averaged_over_directions_N_per_m": 4.3, "outer_atoms_move_out_from_slab_middle_A": {"Si": -0.01}}, "structure": {"cell": {"a": 7.566, "c": 5.248}, "sites": [["Nb", "2c", "1/3", "2/3", 0], ["Nb", "2d", "1/3", "2/3", 0.5], ["Nb", "6k", 0.2415, 0, 0.2441], ["Si", "6k", 0.3998, 0, 0.7412], ["C", "1a", 0, 0, 0]], "relaxed_in": "r²SCAN", "starting_structure": "a guess, made by putting other elements into another crystal's structure, and relaxing or resizing it with learned potentials", "slab": {"atoms": 34, "thickness_A": 13.1, "surface_cell": {"a": 5.25, "b": 7.57, "gamma": 90.0}}}, "ground_state": {"method": "r²SCAN", "program": "dft", "energy_above_hull_meV_per_atom": 0, "magnetic_order": "none"}, "run_times": {"this_property": ["The learned potential PET-OMat, first guess at the structure, which DFT may not use (17 atoms): 13 s on 4 vCPUs (AMD EPYC).", "The learned potential PET-OMat, screening and relaxations of candidate slabs, 3 runs (at most 112 atoms): from 65 s (1 face) to 3.7 min (13 faces) on 16 vCPUs (AMD EPYC), summing to 6.4 min.", "r²SCAN relaxation in a fixed cell, 4 runs (cell with vacuum): from 12 s (34 atoms, 25 k-points, 6 steps) to 67 s (51 atoms, 20 k-points, 7 steps) on 16 vCPUs (AMD EPYC), summing to 2.2 min.", "r²SCAN single point, 7 runs: from 14 s (17 atoms, 832 k-points) to 62 s (51 atoms, 48 k-points, cell with vacuum) on 16 vCPUs (AMD EPYC), summing to 4.3 min.", "Together these used 3.5 vCPU-hours.", "These runs were for 4 cuts of its faces together."]}}